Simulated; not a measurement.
{"formula": "ThP7", "space_group": "P2_12_12_1", "property": "surface energy and work function", "of": {"face": "(0 0 1)", "termination": "P, with P at 0.29 Å and P at 0.39 Å beneath it as cut"}, "method": {"name": "r²SCAN on a slab", "program": "dft", "known_error": "In our r²SCAN tests, work functions were 0.2 eV too low on average and up to 0.7 (37 faces of 16 crystals), and five elements' mean surface energies within 21% of measurement; compounds' are untested."}, "notes": ["The surface stress is rough: in our test on one face of a metal, it went from 0.8 to 1.9 N/m with the mesh and the thickness.", "The cut parts a slightly buckled plane of atoms, and a face that ends in the whole plane can have very different values.", "The cut breaks 10.3 Th–P (2.99 to 3.14 Å) and 6.9 P–P (2.21 to 2.26 Å) bonds per nm², for the two new faces together.", "The slab is bare and stoichiometric. A learned potential (PET-OMat) chose its cut and starting positions, from which r²SCAN relaxed it. A reconstruction may have been missed, and no other thickness was tried.", "The values leave out spin–orbit coupling."], "caution": "Some of these results are doubtful; see the notes after them.", "values": {"surface_energy_J_per_m2": 0.66, "work_function_eV": null, "tensile_surface_stress_averaged_over_directions_N_per_m": 1.4, "outer_atoms_move_out_from_slab_middle_A": {"P": 0.28}}, "structure": {"cell": {"a": 5.678, "b": 10.26, "c": 10.45}, "sites": [["Th", "4a", 0.1367, 0.0124, 0.3305], ["P", "4a", 0.0107, 0.7573, 0.4995], ["P", "4a", 0.0482, 0.766, 0.7135], ["P", "4a", 0.0545, 0.0516, 0.0505], ["P", "4a", 0.1371, 0.5588, 0.7414], ["P", "4a", 0.1812, 0.7472, 0.2042], ["P", "4a", 0.2089, 0.5514, 0.9488], ["P", "4a", 0.2317, 0.2421, 0.5006]], "relaxed_in": "r²SCAN", "starting_structure": "a calculated one from the Materials Project", "slab": {"atoms": 32, "thickness_A": 10.5, "surface_cell": {"a": 5.68, "b": 10.26, "gamma": 90.0}}}, "ground_state": {"method": "r²SCAN", "program": "dft", "energy_above_hull_meV_per_atom": 29, "magnetic_order": "none"}, "notes_on_the_results": {"notes": ["The crystal has next to no gap, but the slab has one of 0.46 eV, and its Fermi level is taken at the middle of that. So its levels are unreliable, and aren't given as values.", "Relaxing forms new P–P bonds of 2.19 Å in place of severed ones.", "It moves P atoms by up to 1.1 Å, so the values are of a face that has rearranged, and may no longer end as it was cut.", "Another cut of this face gives 0.68 J/m²."]}, "run_times": {"this_property": ["The learned potential PET-OMat, first guess at the structure, which DFT may not use (32 atoms): 7 s on 4 vCPUs (AMD EPYC).", "The learned potential PET-OMat, screening and relaxations of candidate slabs, 4 runs: from 1.7 min (at most 112 atoms, 1 face) to 6.5 min (at most 112 atoms, 12 faces) on 16 vCPUs (Intel Xeon), summing to 16 min.", "r²SCAN relaxation in a fixed cell, 5 runs (cell with vacuum): from 61 s (32 atoms, 28 k-points, 8 steps) to 3.2 min (64 atoms, 21 k-points, 7 steps) on 16 vCPUs (Intel Xeon), summing to 8.4 min.", "r²SCAN single point, 8 runs: from 44 s (32 atoms, 60 k-points, cell with vacuum) to 2.7 min (64 atoms, 40 k-points, cell with vacuum) on 16 vCPUs (Intel Xeon), summing to 12 min.", "r²SCAN single point with band energies (32 atoms, 60 k-points, bands at 18 k-points, cell with vacuum): 57 s on 16 vCPUs (Intel Xeon).", "Together these used 9.9 vCPU-hours.", "These runs were for 5 cuts of its faces together."]}}